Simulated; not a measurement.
{"formula": "Ti2PdCu2Zn2", "space_group": "R-3m", "property": "Bader charges", "method": {"name": "r²SCAN, with Bader's analysis of the density", "program": "our DFT code", "known_error": "In our tests on over 100 crystals, our DFT code's and VASP's mean charges of an element differed by 0.01 e in the median, and by about 0.3 e at most, in perchlorates, where our DFT code's match a calculation with all the electrons."}, "notes": ["A Bader charge is not an oxidation state: in a salt it's usually smaller, and in an alloy it also counts how the atoms share the space.", "Our own script averages the atoms' charges, and gives any maximum of the density on a bond between two like atoms of a non-metal or metalloid to those atoms.", "Electrons between the atoms, as in an electride, count as an atom's unless the density has a maximum there.", "The remaining notes are on the crystal's structure and ground state.", "r²SCAN can give a metal moments that are too large, or that the real one lacks, and can choose the wrong order."], "caution": "The crystal's structure or ground state is in some doubt; see the notes after the results.", "values": {"mean_charges_e": {"Ti": 1.22, "Pd": -0.95, "Cu": -0.62, "Zn": -0.12}, "mean_basin_volumes_Å3": {"Ti": 10.8, "Pd": 19.0, "Cu": 14.6, "Zn": 13.7}}, "structure": {"cell": {"a": 4.266, "c": 18.49}, "sites": [["Ti", "6c", 0, 0, 0.4327], ["Pd", "3a", 0, 0, 0], ["Cu", "6c", 0, 0, 0.1523], ["Zn", "6c", 0, 0, 0.2879]], "relaxed_in": "r²SCAN", "starting_structure": "a calculated one from the Alexandria database"}, "ground_state": {"method": "r²SCAN", "program": "our DFT code", "energy_above_hull_meV_per_atom": 82, "magnetic_order": "antiferromagnetic"}, "notes_on_the_results": {"notes": ["The remaining notes are on the crystal's structure and ground state.", "In its magnetic order, a distortion strains the crystal by up to 0.4%, which is averaged out in the structure that is given."]}, "run_times": {"this_property": ["Our DFT code, r²SCAN single point with Bader charges (14 atoms, 648 k-points, spin-polarised): 49 s on 16 vCPUs (AMD EPYC)."]}}